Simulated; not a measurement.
{"formula": "CrW2Te2Se4", "space_group": "Pc", "property": "surface energy and work function", "of": {"face": "(1 0 0)", "terminations": ["Se, with W at 1.64 Å, Se at 3.29 Å and Se at 6.52 Å beneath it as cut", "Te, with Cr at 1.85 Å beneath it as cut"]}, "method": {"name": "r²SCAN+rVV10 on a slab", "program": "dft", "known_error": "In our r²SCAN tests on four faces of Fe and Ni, work functions were 0.25 to 1.0 eV too low, and Fe's mean surface energy matched measurement; other magnets' are untested."}, "notes": ["The slab was started in the crystal's magnetic order, and no other was tried at the face.", "The surface stress is rough: in our test on one face of a metal, it went from 0.8 to 1.9 N/m with the mesh and the thickness.", "Layers, chains or molecules can stay where they began, with forces under the limit, so the outer atoms' moves are unsure.", "The moments are sizes, for each element's outermost atoms, however deep those lie. Each is within a sphere whose radius is about 0.4 of its atom's shortest bond, so a change in that bond at the face changes the value by that alone.", "The cut breaks no bond between nearest neighbours.", "The slab's two sides differ, so its energy and stress are their means, and any pair of numbers is in the order of the terminations.", "The slab is bare and stoichiometric. A learned potential (PET-OMat) chose its cut, and r²SCAN+rVV10 relaxed it from the crystal's own positions, with its middle held. A reconstruction may have been missed, and no other thickness was tried.", "The values leave out spin–orbit coupling.", "The remaining notes are on the crystal's structure and ground state.", "r²SCAN+rVV10 can give a metal moments that are too large, or that the real one lacks, and can choose the wrong order."], "caution": "The crystal's structure or ground state is in some doubt; see the notes after the results.", "structure": {"cell": {"a": 20.538, "b": 3.372, "c": 5.809, "beta": 95.51}, "sites": [["Cr", "2a", 0, 0.2426, 0], ["W", "2a", 0.3397, 0.25, 0.4461], ["W", "2a", 0.6586, 0.25, 0.2216], ["Te", "2a", 0.0905, 0.2504, 0.3654], ["Te", "2a", 0.9096, 0.2502, 0.3039], ["Se", "2a", 0.2593, 0.25, 0.0852], ["Se", "2a", 0.4201, 0.25, 0.1397], ["Se", "2a", 0.5782, 0.25, 0.528], ["Se", "2a", 0.739, 0.2499, 0.5825]], "relaxed_in": "r²SCAN+rVV10", "starting_structure": "a calculated one from the Alexandria database", "slab": {"atoms": 36, "thickness_A": 20.4, "surface_cell": {"a": 5.81, "b": 6.74, "gamma": 90.0}}}, "values": {"mean_surface_energy_J_per_m2": 0.19, "cleavage_energy_meV_per_A2": 24.2, "work_function_eV": [4.77, 4.7], "mean_tensile_surface_stress_averaged_over_directions_N_per_m": 0.0, "outer_atoms_move_out_from_slab_middle_A": [{"Se": 0.0}, {"Te": 0.0}], "moment_within_spheres_of_topmost_atoms_μB": [{"Cr": 2.84}, {"Cr": 2.84}], "their_moment_within_spheres_in_the_crystal_μB": [{"Cr": 2.83}, {"Cr": 2.83}]}, "ground_state": {"method": "r²SCAN+rVV10", "program": "dft", "energy_above_hull_meV_per_atom": 82, "magnetic_order": "antiferromagnetic"}, "notes_on_the_results": {"notes": ["Another cut of this face gives 0.19 J/m², as the mean of its two sides.", "The remaining notes are on the crystal's structure and ground state.", "The crystal's structure is within 0.1 Å of space group R3m.", "The crystal's relaxation began in space group P3m1 with 9 atoms in the primitive cell, and didn't keep that symmetry.", "The ground state's bands, in r²SCAN+rVV10, touch or overlap only slightly, and that functional can close a real gap."]}, "run_times": {"this_property": ["The learned potential PET-OMat, first guess at the structure, which DFT may not use (36 atoms): 11 s on 4 vCPUs (Intel Xeon).", "The learned potential PET-OMat, screening and relaxations of candidate slabs (at most 96 atoms, 5 faces): 3.7 min on 16 vCPUs (AMD EPYC).", "r²SCAN+rVV10 relaxation in a fixed cell, 2 runs (36 atoms, 42 k-points, spin-polarised, cell with vacuum): 2.8 min (4 steps) and 6.0 min (6 steps) on 16 vCPUs (Intel Xeon).", "r²SCAN+rVV10 single point, 3 runs (36 atoms, spin-polarised): from 3.6 min (90 k-points, cell with vacuum) to 9.7 min (360 k-points) on 16 vCPUs (Intel Xeon), summing to 18 min.", "Together these used 8.1 vCPU-hours.", "These runs were for 2 cuts of its faces together."]}}